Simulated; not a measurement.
{"formula": "La3W2N6", "space_group": "I4/mmm", "property": "electric field gradients and quadrupole couplings", "method": {"name": "r²SCAN", "program": "dft", "known_error": "In our tests on 74 crystals, 83 quadrupole couplings of various elements lay typically 10% from the measured ones, and within 25% four times in five, though small ones can be far off."}, "notes": ["The gradients are for atoms at rest. Vzz is the tensor's principal value of largest size. A coupling is the size of eQVzz/h, for the isotope's tabulated quadrupole moment Q (Stone, IAEA, INDC(NDS)-0833, 2021). A site's number counts its element's sites in the structure's order.", "Spin–orbit coupling is left out, which can move the gradients at and beside W. In our tests it moved some heavy elements' by next to nothing, and Bi's in Bi₂Se₃ by over half.", "We haven't compared a gradient at W with measurement, so the known error doesn't cover it."], "caution": "Some of these results are doubtful; see the notes after them.", "structure": {"cell": {"a": 4, "c": 20.049}, "sites": [["La", "2a", 0, 0, 0], ["La", "4e", 0, 0, 0.182], ["W", "4e", 0, 0, 0.4016], ["N", "4e", 0, 0, 0.3047], ["N", "8g", 0, 0.5, 0.0881]], "relaxed_in": "r²SCAN", "starting_structure": "a calculated one from the Open Quantum Materials Database"}, "values": {"sites": {"La1": {"Vzz_1e21_V_per_m2": -1.09, "asymmetry": 0.0, "isotope": "139La", "quadrupole_coupling_size_MHz": 5.41, "highest_NQR_line_MHz": 1.16}, "La2": {"Vzz_1e21_V_per_m2": -12.1, "asymmetry": 0.0, "isotope": "139La", "quadrupole_coupling_size_MHz": 60.3, "highest_NQR_line_MHz": 12.9}, "W": {"Vzz_1e21_V_per_m2": 35.6, "asymmetry": 0.0}, "N1": {"Vzz_1e21_V_per_m2": -1.41, "asymmetry": 0.0, "Vzz_axis": "along c (towards a neighbouring W)", "isotope": "14N", "quadrupole_coupling_size_MHz": 0.695, "highest_NQR_line_MHz": 0.521}, "N2": {"Vzz_1e21_V_per_m2": 2.49, "asymmetry": 0.23, "Vzz_axis": "along c", "isotope": "14N", "quadrupole_coupling_size_MHz": 1.23, "highest_NQR_line_MHz": 0.993}}}, "ground_state": {"method": "r²SCAN", "program": "dft", "energy_above_hull_meV_per_atom": 40, "magnetic_order": "none"}, "notes_on_the_results": {"notes": ["By Löwdin's projections, N1's p orbital along the axis of Vzz holds 1.37 electrons, and the two across it 1.37 each on average; N2's p orbital along the axis of Vzz holds 1.34 electrons, and the two across it 1.41 each on average. These counts move charge from anions to cations, so they compare only between sites with like neighbours, and to about 0.03 electron. In our tests an imbalance of under 0.2 electron followed the gradient poorly.", "At La1, La2 and W, a coarser mesh of k-points may change the gradient by up to a quarter, or by 0.04 × 10²¹ V/m² where it is small."]}, "run_times": {"this_property": ["r²SCAN single point with electric field gradients (11 atoms, 1,152 k-points): 9 s on 16 vCPUs (AMD EPYC).", "r²SCAN single point with electric field gradients (11 atoms, 675 k-points): 17 s on 4 vCPUs (AMD EPYC).", "r²SCAN single point (11 atoms, 675 k-points): 23 s on 4 vCPUs (AMD EPYC).", "Together these used 5.1 vCPU-minutes."]}}